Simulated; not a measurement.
{"formula": "Nb2VB2", "space_group": "P4/mbm", "property": "plasma frequency and Fermi velocity", "method": {"name": "r²SCAN", "program": "The DFT code and BoltzTraP2 26.3.1", "known_error": "In our tests on 28 metals, its plasma frequencies missed the measured ones by 13% in the median and were mostly too high, most of all in the magnets Fe and FeSn, at 1.7 and 2.6 times the measured."}, "notes": ["BoltzTraP2 interpolated the bands from 175 irreducible k-points. The sums over the Fermi surface are at 300 K, without spin–orbit coupling. The plasma frequency is Drude's, unscreened. All electrons are taken to have one mean free path λ, which isn't calculated. Correlations that make electrons heavier are left out."], "values": {"plasma_frequency_eV": 4.11, "rms_fermi_velocity_1e5_m_per_s": 4.82, "resistivity_times_mean_free_path_1e-16_ohm_m2": 15.1, "lowest_plasma_frequency_eV": 3.88, "highest_plasma_frequency_eV": 4.54, "resistivity_times_mean_free_path_along_best_axis_1e-16_ohm_m2": 12.7, "resistivity_times_mean_free_path_along_worst_axis_1e-16_ohm_m2": 16.6}, "structure": {"cell": {"a": 6.014, "c": 3.25}, "sites": [["Nb", "4g", 0.1807, 0.6807, 0], ["V", "2b", 0, 0, 0.5], ["B", "4h", 0.3916, 0.8916, 0.5]], "relaxed_in": "r²SCAN", "starting_structure": "a calculated one from the Open Quantum Materials Database"}, "ground_state": {"method": "r²SCAN", "program": "dft", "energy_above_hull_meV_per_atom": 0, "magnetic_order": "none"}, "notes_on_the_results": {"notes": ["The plasma frequency is 3.88 eV in the ab plane and 4.54 along c, with a root mean square of 4.11. On their own k-mesh, these sums have 0.33 states per eV and atom at the Fermi level.", "The resistivity times λ is 16.6 × 10⁻¹⁶ Ω m² in the ab plane and 12.7 along c, with a harmonic mean of 15.1."]}, "run_times": {"this_property": ["r²SCAN single point with band energies (10 atoms, 384 k-points, bands at 80 k-points): 14 s on 4 vCPUs (AMD EPYC).", "r²SCAN single point with band energies, 2 runs (10 atoms, 384 k-points): 5 s (bands at 175 k-points) and 9 s (bands at 320 k-points) on 16 vCPUs (AMD EPYC).", "BoltzTraP2, band interpolation and Boltzmann transport, 2 runs (10 atoms, 7 bands): 4 s (175 irreducible k-points) and 6 s (80 irreducible k-points) on 4 vCPUs (Intel Xeon).", "Together these used 5.3 vCPU-minutes."]}}